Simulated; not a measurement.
{"formula": "CuC2NH2Br", "space_group": "P-1", "property": "large polarons", "method": {"name": "r²SCAN+rVV10, by Fröhlich's model and Feynman's solution of it, from the band masses, the Born charges and the vibrations at Γ, with the response to a field in r²SCAN", "program": "dft", "known_error": "In our tests on six simple semiconductors and halides, the electrons' coupling lay within 20% of the value that follows from measurements in five (listed by Devreese, arXiv:cond-mat/0004497) and was half of it in CuCl (whose measured phonon we took from memory), and holes, edges of d or f bands and compounds of Pb, Bi or Po weren't tested."}, "notes": ["Spin–orbit coupling is left out. Where an edge is made of the levels of Br, other than s levels, it can change that carrier's mass severalfold, and the other values change with the mass.", "Masses are in electron masses, at the polar phonons' energy from each band edge, and α is the Fröhlich coupling. The model leaves out short-range forces, which can trap a carrier whatever its α.", "Here k is in the reciprocal vectors of the cell that is given.", "The remaining notes are on the crystal's structure and ground state.", "r²SCAN binds monovalent Cu in halides too weakly against divalent Cu and the metal, by 0.3 to 0.5 eV for each Cu atom in our tests against measurement. So it makes the real CuCl, CuBr and CuI unstable, and halides with less Cu too stable.", "r²SCAN+rVV10 puts Cu's and Ag's filled d levels too high, so such a compound's gap is typically 0.6 to 1.1 eV too narrow, and can close."], "caution": "Some of these results are doubtful; see the notes after them.", "structure": {"cell": {"a": 3.772, "b": 6.897, "c": 7.734, "alpha": 109.03, "beta": 99.26, "gamma": 95.76}, "sites": [["Cu", "2i", 0.1986, 0.443, 0.3728], ["C", "2i", 0.1148, 0.8262, 0.0098], ["C", "2i", 0.1887, 0.0068, 0.1643], ["N", "2i", 0.0746, 0.1826, 0.1561], ["H", "2i", 0.2102, 0.6857, 0.0181], ["H", "2i", 0.3403, 0.0117, 0.2976], ["Br", "2i", 0.2698, 0.3325, 0.6508]], "relaxed_in": "r²SCAN+rVV10", "starting_structure": "a measured one from the Crystallography Open Database"}, "values": {"electron_frohlich_coupling": 3.03, "electron_polaron_binding_meV": 58, "electron_polaron_mass_m_e": null, "hole_frohlich_coupling": null, "hole_polaron_binding_meV": null, "hole_polaron_mass_m_e": null, "mean_longitudinal_polar_phonon_meV": 19}, "ground_state": {"method": "r²SCAN+rVV10", "program": "dft", "energy_above_hull_meV_per_atom": 209, "magnetic_order": "none"}, "notes_on_the_results": {"notes": ["ε∞ is 4.23 and ε₀ is 5.25, and 1/ε∞ − 1/ε₀, as a mean over directions, is 0.0479. The longitudinal polar modes that screen most lie between 12 and 34 meV.", "Electrons, at the zone-boundary point k = (0.5, −0.5, 0): the conductivity mass is 3.1, and α uses ⟨√m⟩² = 4.9. Summed over the polar modes, α is 3.03, and with a mean phonon of 18 meV the length √(ħ/2mω) is 6.5 Å. The polaron is bound by 58.2 meV, and its mass is 7.3. With the band's anisotropy, the coupling adds to the polaron's mass, to first order, as α = 3.89 would in a round band. By direction and band, the masses run from about 1.5 to 40 or more, so one mass stands for them only roughly. The conductivity mass and the polaron's mass are unsure, since they depend on how the band is interpolated and averaged between the calculated directions. The band is no ellipsoid, and by a rough estimate its warping could change the polaron's mass by over a fifth. So the polaron's mass counts as no value.", "Holes, at a point near k = (0.03, 0.23, −0.23): the conductivity mass is 3.0, and α uses ⟨√m⟩² = 3.3. Summed over the polar modes, α is 2.30, and with a mean phonon of 19 meV the length √(ħ/2mω) is 7.8 Å. The polaron is bound by 46.0 meV, and its mass is 6.3. With the band's anisotropy, the coupling adds to the polaron's mass, to first order, as α = 3.61 would in a round band. By direction and band, the masses run from about 1.9 to 12 or more, so one mass stands for them only roughly. The band is no ellipsoid, and by a rough estimate its warping could change the polaron's mass by over a fifth. None of these numbers for the holes counts as a value, since in r²SCAN+rVV10 another valley at the zone-boundary point k = (0, 0, 0.5), or a flat stretch of the band, lies within 0.05 eV of their edge, and the model leaves that out.", "Each band within 0.12 eV of an edge is calculated out to 0.4 Å⁻¹ from it, and interpolated smoothly between the calculated directions. The conductivity mass is from the carriers' mean squared speed in those bands, by Boltzmann's weights. Their kT is set to two fifths of the phonons' energy, so that a parabolic band's current would be carried at that energy.", "For the coupling and the range of masses, a band is taken as a parabola in each direction, which understates α and the polaron's mass where it flattens further out. Where it doesn't reach the phonons' energy, the parabola is fitted where it comes nearest to that, and is rough. In the coupling, a split-off band counts by its Boltzmann factor at 300 K, or is left out if it's over 0.04 eV away and flat in some direction. A polaron's mass is the conductivity mass times the factor that Feynman's whole solution gives for the ellipsoid that best fits its band.", "With so narrow a calculated gap, ε∞ and a light band's mass can be far off, and the polarons' values with them."]}, "run_times": {"this_property": ["r²SCAN+rVV10 finite-difference Γ-point phonons with their ground state (14 atoms, 128 k-points): 2.7 min on 16 vCPUs (AMD EPYC).", "r²SCAN DFPT permittivity and Born charges with their ground state (14 atoms, 128 k-points, further k-points of its own for the field's response): 33 s on 16 vCPUs (AMD EPYC).", "r²SCAN+rVV10 single point with band energies, 2 runs (14 atoms, 54 k-points): 6 s (bands at 189 k-points) and 12 s (bands at 393 k-points) on 16 vCPUs.", "r²SCAN+rVV10 single point with band energies, 3 runs (14 atoms, 54 k-points): from 6 s (bands at 1 k-point) to 11 s (bands at 7 k-points) on 4 vCPUs, summing to 24 s.", "Together these used 59 vCPU-minutes."]}}